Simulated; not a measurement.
{"series": "dissociative adsorption, as the site's atoms change (reaction: SiH₂Cl₂(g) → SiH₂Cl* + Cl*; crystal: Ge; face: (001)-2×1; cover of the other sites: H; site: the two atoms of one dimer)", "what_changes": "the site's atoms", "about": "These values are gathered from the members' own records, and the series may have further members that aren't given here. A pair of members is compared in the methods that have both. The methods disagree on it if two put it in opposite orders, each by more than any stated margin, and it's otherwise too close to tell if one is within that margin. Signs are counted likewise. A percentage is null where the mean size is within the margin. Agreement between methods doesn't show that they're right.", "quantities": [{"quantity": "the barrier from the lowest earlier minimum on the surface to the saddle, in eV", "methods_and_checks": ["Plane-wave PAW DFT on slabs in the DFT code, with no zero-point terms. A learned potential proposed the structures, r²SCAN+rVV10 converged them, and any other method is a single point on those. This sort of step missed our check against measurements. Against 3 measured activation energies of hydrides' and HCl's sticking on Si(001) and Ge(001), with zero-point terms added and the lowest of our mechanisms for each, r²SCAN+rVV10 was off by 0.33 eV on average (98% of their mean size), and too low in each. On the same structures the error was 0.26 eV (77%) in HSE06-D3(BJ), 0.21 eV (62%) in rev-vdW-DF2, 0.19 eV (57%) in RPBE. An apparent activation energy of sticking is only a rough measure of the saddle's energy from the gas. RPBE has no dispersion term, so can put a state that dispersion binds, as it does a large adsorbed molecule, far too high. The methods' agreement is therefore also counted without it. A value “on a cluster” is a hybrid's on the slab, corrected to the named method on a cluster that is cut from it, and so isn't independent of that hybrid's."], "members": [{"member": "at the two atoms of one dimer (bare Ge and bare B)", "note": "Its own record lists a doubt. One of its states has partly filled levels, and so no true spin state. Its reaction energy is for the product in which SiH₂Cl goes to the B atom and Cl to the Ge atom, and its other values are for a path on which SiH₂Cl goes to the Ge atom and Cl to the B atom.", "r²SCAN+rVV10": 0.46, "HSE06-D3(BJ)": 0.46, "rev-vdW-DF2": 0.38, "RPBE": 0.29, "ωB97M-V on a cluster": 0.65}, {"member": "at the two atoms of one dimer (bare Ge and bare Ga)", "r²SCAN+rVV10": 0.55, "HSE06-D3(BJ)": 0.62, "rev-vdW-DF2": 0.51, "RPBE": 0.33, "ωB97M-V on a cluster": 0.79}, {"member": "at the two atoms of one dimer (bare Ge and bare Ge)", "r²SCAN+rVV10": 0.31, "HSE06-D3(BJ)": 0.38, "rev-vdW-DF2": 0.46, "RPBE": 0.34, "ωB97M-V on a cluster": 0.5}, {"member": "at the two atoms of one dimer (bare Ge and bare P)", "r²SCAN+rVV10": 0.42, "HSE06-D3(BJ)": 0.39, "rev-vdW-DF2": 0.42, "RPBE": 0.64, "ωB97M-V on a cluster": 0.53}, {"member": "at the two atoms of one dimer (bare Ge and bare Si)", "note": "Its own record lists a doubt.", "r²SCAN+rVV10": 0.1, "HSE06-D3(BJ)": 0.1, "rev-vdW-DF2": 0.19, "RPBE": 0.22, "ωB97M-V on a cluster": 0.19}, {"member": "at the two atoms of one dimer (bare Ge and bare Sn)", "note": "Its own record lists a doubt.", "r²SCAN+rVV10": 0.55, "HSE06-D3(BJ)": 0.65, "rev-vdW-DF2": 0.7, "RPBE": 0.39, "ωB97M-V on a cluster": 0.76}], "agreement": {"margin": 0.03, "all methods but RPBE and ωB97M-V on a cluster": {"on_each_member's_sign": {"agree": 6, "disagree": 0}, "on_each_pair's_order": {"agree": 11, "disagree": 3, "too_close_to_tell": 1}}, "all methods": {"on_each_member's_sign": {"agree": 6, "disagree": 0}, "on_each_pair's_order": {"agree": 8, "disagree": 5, "too_close_to_tell": 2}}, "HSE06-D3(BJ) against r²SCAN+rVV10": {"on_each_member's_sign": {"agree": 6, "disagree": 0}, "on_each_pair's_order": {"agree": 13, "disagree": 0, "too_close_to_tell": 2}, "mean_difference": 0.035, "mean_absolute_difference_as_percent_of_the_mean_size": 11.3, "mean_absolute_difference_in_changes_between_members_as_percent_of_their_mean_size": 30.9}, "rev-vdW-DF2 against r²SCAN+rVV10": {"on_each_member's_sign": {"agree": 6, "disagree": 0}, "on_each_pair's_order": {"agree": 11, "disagree": 3, "too_close_to_tell": 1}, "mean_difference": 0.045, "mean_absolute_difference_as_percent_of_the_mean_size": 21.3, "mean_absolute_difference_in_changes_between_members_as_percent_of_their_mean_size": 60.1}, "RPBE against r²SCAN+rVV10": {"on_each_member's_sign": {"agree": 6, "disagree": 0}, "on_each_pair's_order": {"agree": 9, "disagree": 4, "too_close_to_tell": 2}, "mean_difference": -0.03, "mean_absolute_difference_as_percent_of_the_mean_size": 38.5, "mean_absolute_difference_in_changes_between_members_as_percent_of_their_mean_size": 108.3}, "ωB97M-V on a cluster against r²SCAN+rVV10": {"on_each_member's_sign": {"agree": 6, "disagree": 0}, "on_each_pair's_order": {"agree": 13, "disagree": 0, "too_close_to_tell": 2}, "mean_difference": 0.172, "mean_absolute_difference_as_percent_of_the_mean_size": 43.1, "mean_absolute_difference_in_changes_between_members_as_percent_of_their_mean_size": 34.9}}}, {"quantity": "the largest rise on the whole way from the reactants to the products, any desorption included, in eV", "methods_and_checks": ["Plane-wave PAW DFT on slabs in the DFT code, with no zero-point terms. A learned potential proposed the structures, r²SCAN+rVV10 converged them, and any other method is a single point on those. This sort of step missed our check against measurements. Against 3 measured activation energies of hydrides' and HCl's sticking on Si(001) and Ge(001), with zero-point terms added and the lowest of our mechanisms for each, r²SCAN+rVV10 was off by 0.33 eV on average (98% of their mean size), and too low in each. On the same structures the error was 0.26 eV (77%) in HSE06-D3(BJ), 0.21 eV (62%) in rev-vdW-DF2, 0.19 eV (57%) in RPBE. An apparent activation energy of sticking is only a rough measure of the saddle's energy from the gas. RPBE has no dispersion term, so can put a state that dispersion binds, as it does a large adsorbed molecule, far too high. The methods' agreement is therefore also counted without it. A value “on a cluster” is a hybrid's on the slab, corrected to the named method on a cluster that is cut from it, and so isn't independent of that hybrid's."], "members": [{"member": "at the two atoms of one dimer (bare Ge and bare B)", "note": "Its own record lists a doubt. One of its states has partly filled levels, and so no true spin state. Its reaction energy is for the product in which SiH₂Cl goes to the B atom and Cl to the Ge atom, and its other values are for a path on which SiH₂Cl goes to the Ge atom and Cl to the B atom.", "r²SCAN+rVV10": 0.46, "HSE06-D3(BJ)": 0.46, "rev-vdW-DF2": 0.38, "RPBE": 0.65, "ωB97M-V on a cluster": 0.65}, {"member": "at the two atoms of one dimer (bare Ge and bare Ga)", "r²SCAN+rVV10": 0.55, "HSE06-D3(BJ)": 0.62, "rev-vdW-DF2": 0.51, "RPBE": 0.69, "ωB97M-V on a cluster": 0.79}, {"member": "at the two atoms of one dimer (bare Ge and bare Ge)", "r²SCAN+rVV10": 0.31, "HSE06-D3(BJ)": 0.38, "rev-vdW-DF2": 0.46, "RPBE": 0.55, "ωB97M-V on a cluster": 0.5}, {"member": "at the two atoms of one dimer (bare Ge and bare P)", "r²SCAN+rVV10": 0.42, "HSE06-D3(BJ)": 0.39, "rev-vdW-DF2": 0.42, "RPBE": 0.9, "ωB97M-V on a cluster": 0.53}, {"member": "at the two atoms of one dimer (bare Ge and bare Si)", "note": "Its own record lists a doubt.", "r²SCAN+rVV10": 0.1, "HSE06-D3(BJ)": 0.1, "rev-vdW-DF2": 0.19, "RPBE": 0.34, "ωB97M-V on a cluster": 0.19}, {"member": "at the two atoms of one dimer (bare Ge and bare Sn)", "note": "Its own record lists a doubt.", "r²SCAN+rVV10": 0.55, "HSE06-D3(BJ)": 0.65, "rev-vdW-DF2": 0.7, "RPBE": 0.79, "ωB97M-V on a cluster": 0.76}], "agreement": {"margin": 0.03, "all methods but RPBE and ωB97M-V on a cluster": {"on_each_member's_sign": {"agree": 6, "disagree": 0}, "on_each_pair's_order": {"agree": 11, "disagree": 3, "too_close_to_tell": 1}}, "all methods": {"on_each_member's_sign": {"agree": 6, "disagree": 0}, "on_each_pair's_order": {"agree": 9, "disagree": 5, "too_close_to_tell": 1}}, "HSE06-D3(BJ) against r²SCAN+rVV10": {"on_each_member's_sign": {"agree": 6, "disagree": 0}, "on_each_pair's_order": {"agree": 13, "disagree": 0, "too_close_to_tell": 2}, "mean_difference": 0.035, "mean_absolute_difference_as_percent_of_the_mean_size": 11.3, "mean_absolute_difference_in_changes_between_members_as_percent_of_their_mean_size": 30.9}, "rev-vdW-DF2 against r²SCAN+rVV10": {"on_each_member's_sign": {"agree": 6, "disagree": 0}, "on_each_pair's_order": {"agree": 11, "disagree": 3, "too_close_to_tell": 1}, "mean_difference": 0.045, "mean_absolute_difference_as_percent_of_the_mean_size": 21.3, "mean_absolute_difference_in_changes_between_members_as_percent_of_their_mean_size": 60.1}, "RPBE against r²SCAN+rVV10": {"on_each_member's_sign": {"agree": 6, "disagree": 0}, "on_each_pair's_order": {"agree": 11, "disagree": 3, "too_close_to_tell": 1}, "mean_difference": 0.255, "mean_absolute_difference_as_percent_of_the_mean_size": 64.0, "mean_absolute_difference_in_changes_between_members_as_percent_of_their_mean_size": 61.5}, "ωB97M-V on a cluster against r²SCAN+rVV10": {"on_each_member's_sign": {"agree": 6, "disagree": 0}, "on_each_pair's_order": {"agree": 13, "disagree": 0, "too_close_to_tell": 2}, "mean_difference": 0.172, "mean_absolute_difference_as_percent_of_the_mean_size": 43.1, "mean_absolute_difference_in_changes_between_members_as_percent_of_their_mean_size": 34.9}}}, {"quantity": "the saddle's energy from the gas, in eV", "methods_and_checks": ["Plane-wave PAW DFT on slabs in the DFT code, with no zero-point terms. A learned potential proposed the structures, r²SCAN+rVV10 converged them, and any other method is a single point on those. This sort of step missed our check against measurements. Against 3 measured activation energies of hydrides' and HCl's sticking on Si(001) and Ge(001), with zero-point terms added and the lowest of our mechanisms for each, r²SCAN+rVV10 was off by 0.33 eV on average (98% of their mean size), and too low in each. On the same structures the error was 0.26 eV (77%) in HSE06-D3(BJ), 0.21 eV (62%) in rev-vdW-DF2, 0.19 eV (57%) in RPBE. An apparent activation energy of sticking is only a rough measure of the saddle's energy from the gas. RPBE has no dispersion term, so can put a state that dispersion binds, as it does a large adsorbed molecule, far too high. The methods' agreement is therefore also counted without it. A value “on a cluster” is a hybrid's on the slab, corrected to the named method on a cluster that is cut from it, and so isn't independent of that hybrid's."], "members": [{"member": "at the two atoms of one dimer (bare Ge and bare B)", "note": "Its own record lists a doubt. One of its states has partly filled levels, and so no true spin state. Its reaction energy is for the product in which SiH₂Cl goes to the B atom and Cl to the Ge atom, and its other values are for a path on which SiH₂Cl goes to the Ge atom and Cl to the B atom.", "r²SCAN+rVV10": 0.09, "HSE06-D3(BJ)": -0.08, "rev-vdW-DF2": 0.04, "RPBE": 0.65, "ωB97M-V on a cluster": 0.15}, {"member": "at the two atoms of one dimer (bare Ge and bare Ga)", "r²SCAN+rVV10": 0.04, "HSE06-D3(BJ)": -0.07, "rev-vdW-DF2": 0.08, "RPBE": 0.69, "ωB97M-V on a cluster": 0.13}, {"member": "at the two atoms of one dimer (bare Ge and bare Ge)", "r²SCAN+rVV10": -0.1, "HSE06-D3(BJ)": -0.2, "rev-vdW-DF2": 0.06, "RPBE": 0.55, "ωB97M-V on a cluster": -0.06}, {"member": "at the two atoms of one dimer (bare Ge and bare P)", "r²SCAN+rVV10": 0.03, "HSE06-D3(BJ)": -0.18, "rev-vdW-DF2": 0.07, "RPBE": 0.9, "ωB97M-V on a cluster": 0.01}, {"member": "at the two atoms of one dimer (bare Ge and bare Si)", "note": "Its own record lists a doubt.", "r²SCAN+rVV10": -0.28, "HSE06-D3(BJ)": -0.4, "rev-vdW-DF2": -0.16, "RPBE": 0.34, "ωB97M-V on a cluster": -0.31}, {"member": "at the two atoms of one dimer (bare Ge and bare Sn)", "note": "Its own record lists a doubt.", "r²SCAN+rVV10": 0.11, "HSE06-D3(BJ)": 0.03, "rev-vdW-DF2": 0.31, "RPBE": 0.79, "ωB97M-V on a cluster": 0.15}], "agreement": {"margin": 0.03, "all methods but RPBE and ωB97M-V on a cluster": {"on_each_member's_sign": {"agree": 1, "disagree": 4, "too_close_to_tell": 1}, "on_each_pair's_order": {"agree": 8, "disagree": 1, "too_close_to_tell": 6}}, "all methods": {"on_each_member's_sign": {"agree": 0, "disagree": 5, "too_close_to_tell": 1}, "on_each_pair's_order": {"agree": 6, "disagree": 4, "too_close_to_tell": 5}}, "HSE06-D3(BJ) against r²SCAN+rVV10": {"on_each_member's_sign": {"agree": 2, "disagree": 2, "too_close_to_tell": 2}, "on_each_pair's_order": {"agree": 11, "disagree": 0, "too_close_to_tell": 4}, "mean_difference": -0.132, "mean_absolute_difference_as_percent_of_the_mean_size": 121.5, "mean_absolute_difference_in_changes_between_members_as_percent_of_their_mean_size": 34.4}, "rev-vdW-DF2 against r²SCAN+rVV10": {"on_each_member's_sign": {"agree": 4, "disagree": 1, "too_close_to_tell": 1}, "on_each_pair's_order": {"agree": 8, "disagree": 1, "too_close_to_tell": 6}, "mean_difference": 0.085, "mean_absolute_difference_as_percent_of_the_mean_size": 93.8, "mean_absolute_difference_in_changes_between_members_as_percent_of_their_mean_size": 66.8}, "RPBE against r²SCAN+rVV10": {"on_each_member's_sign": {"agree": 3, "disagree": 2, "too_close_to_tell": 1}, "on_each_pair's_order": {"agree": 10, "disagree": 3, "too_close_to_tell": 2}, "mean_difference": 0.672, "mean_absolute_difference_as_percent_of_the_mean_size": 620.0, "mean_absolute_difference_in_changes_between_members_as_percent_of_their_mean_size": 68.4}, "ωB97M-V on a cluster against r²SCAN+rVV10": {"on_each_member's_sign": {"agree": 5, "disagree": 0, "too_close_to_tell": 1}, "on_each_pair's_order": {"agree": 11, "disagree": 0, "too_close_to_tell": 4}, "mean_difference": 0.03, "mean_absolute_difference_as_percent_of_the_mean_size": 43.1, "mean_absolute_difference_in_changes_between_members_as_percent_of_their_mean_size": 33.2}}}, {"quantity": "the adsorption energy, in eV", "methods_and_checks": ["Plane-wave PAW DFT on slabs in the DFT code, with no zero-point terms. A learned potential proposed the structures, r²SCAN+rVV10 converged them, and any other method is a single point on those. This sort of step missed our check against measurements. Against 3 measured activation energies of hydrides' and HCl's sticking on Si(001) and Ge(001), with zero-point terms added and the lowest of our mechanisms for each, r²SCAN+rVV10 was off by 0.33 eV on average (98% of their mean size), and too low in each. On the same structures the error was 0.26 eV (77%) in HSE06-D3(BJ), 0.21 eV (62%) in rev-vdW-DF2, 0.19 eV (57%) in RPBE. An apparent activation energy of sticking is only a rough measure of the saddle's energy from the gas. RPBE has no dispersion term, so can put a state that dispersion binds, as it does a large adsorbed molecule, far too high. The methods' agreement is therefore also counted without it. A value “on a cluster” is a hybrid's on the slab, corrected to the named method on a cluster that is cut from it, and so isn't independent of that hybrid's."], "members": [{"member": "at the two atoms of one dimer (bare Ge and bare B)", "note": "Its own record lists a doubt. One of its states has partly filled levels, and so no true spin state. Its reaction energy is for the product in which SiH₂Cl goes to the B atom and Cl to the Ge atom, and its other values are for a path on which SiH₂Cl goes to the Ge atom and Cl to the B atom.", "r²SCAN+rVV10": -0.38, "HSE06-D3(BJ)": -0.54, "rev-vdW-DF2": -0.34, "RPBE": 0.36, "ωB97M-V on a cluster": -0.5}, {"member": "at the two atoms of one dimer (bare Ge and bare Ga)", "r²SCAN+rVV10": -0.51, "HSE06-D3(BJ)": -0.69, "rev-vdW-DF2": -0.43, "RPBE": 0.36, "ωB97M-V on a cluster": -0.66}, {"member": "at the two atoms of one dimer (bare Ge and bare Ge)", "r²SCAN+rVV10": -0.41, "HSE06-D3(BJ)": -0.58, "rev-vdW-DF2": -0.4, "RPBE": 0.22, "ωB97M-V on a cluster": -0.57}, {"member": "at the two atoms of one dimer (bare Ge and bare P)", "r²SCAN+rVV10": -0.39, "HSE06-D3(BJ)": -0.57, "rev-vdW-DF2": -0.36, "RPBE": 0.25, "ωB97M-V on a cluster": -0.52}, {"member": "at the two atoms of one dimer (bare Ge and bare Si)", "note": "Its own record lists a doubt.", "r²SCAN+rVV10": -0.38, "HSE06-D3(BJ)": -0.5, "rev-vdW-DF2": -0.35, "RPBE": 0.11, "ωB97M-V on a cluster": -0.51}, {"member": "at the two atoms of one dimer (bare Ge and bare Sn)", "note": "Its own record lists a doubt.", "r²SCAN+rVV10": -0.44, "HSE06-D3(BJ)": -0.62, "rev-vdW-DF2": -0.39, "RPBE": 0.41, "ωB97M-V on a cluster": -0.6}], "agreement": {"margin": 0.03, "all methods but RPBE and ωB97M-V on a cluster": {"on_each_member's_sign": {"agree": 6, "disagree": 0}, "on_each_pair's_order": {"agree": 6, "disagree": 0, "too_close_to_tell": 9}}, "all methods": {"on_each_member's_sign": {"agree": 0, "disagree": 6}, "on_each_pair's_order": {"agree": 1, "disagree": 10, "too_close_to_tell": 4}}, "HSE06-D3(BJ) against r²SCAN+rVV10": {"on_each_member's_sign": {"agree": 6, "disagree": 0}, "on_each_pair's_order": {"agree": 8, "disagree": 0, "too_close_to_tell": 7}, "mean_difference": -0.165, "mean_absolute_difference_as_percent_of_the_mean_size": 39.4, "mean_absolute_difference_in_changes_between_members_as_percent_of_their_mean_size": 43.5}, "rev-vdW-DF2 against r²SCAN+rVV10": {"on_each_member's_sign": {"agree": 6, "disagree": 0}, "on_each_pair's_order": {"agree": 6, "disagree": 0, "too_close_to_tell": 9}, "mean_difference": 0.04, "mean_absolute_difference_as_percent_of_the_mean_size": 9.6, "mean_absolute_difference_in_changes_between_members_as_percent_of_their_mean_size": 49.4}, "RPBE against r²SCAN+rVV10": {"on_each_member's_sign": {"agree": 0, "disagree": 6}, "on_each_pair's_order": {"agree": 1, "disagree": 6, "too_close_to_tell": 8}, "mean_difference": 0.703, "mean_absolute_difference_as_percent_of_the_mean_size": 168.1, "mean_absolute_difference_in_changes_between_members_as_percent_of_their_mean_size": 312.9}, "ωB97M-V on a cluster against r²SCAN+rVV10": {"on_each_member's_sign": {"agree": 6, "disagree": 0}, "on_each_pair's_order": {"agree": 8, "disagree": 0, "too_close_to_tell": 7}, "mean_difference": -0.142, "mean_absolute_difference_as_percent_of_the_mean_size": 33.9, "mean_absolute_difference_in_changes_between_members_as_percent_of_their_mean_size": 36.5}}}, {"quantity": "the reaction energy, in eV", "methods_and_checks": ["Plane-wave PAW DFT on slabs in the DFT code, with no zero-point terms. A learned potential proposed the structures, r²SCAN+rVV10 converged them, and any other method is a single point on those. This sort of step missed our check against measurements. Against 3 measured activation energies of hydrides' and HCl's sticking on Si(001) and Ge(001), with zero-point terms added and the lowest of our mechanisms for each, r²SCAN+rVV10 was off by 0.33 eV on average (98% of their mean size), and too low in each. On the same structures the error was 0.26 eV (77%) in HSE06-D3(BJ), 0.21 eV (62%) in rev-vdW-DF2, 0.19 eV (57%) in RPBE. An apparent activation energy of sticking is only a rough measure of the saddle's energy from the gas. RPBE has no dispersion term, so can put a state that dispersion binds, as it does a large adsorbed molecule, far too high. The methods' agreement is therefore also counted without it. A value “on a cluster” is a hybrid's on the slab, corrected to the named method on a cluster that is cut from it, and so isn't independent of that hybrid's."], "members": [{"member": "at the two atoms of one dimer (bare Ge and bare B)", "note": "Its own record lists a doubt. One of its states has partly filled levels, and so no true spin state. Its reaction energy is for the product in which SiH₂Cl goes to the B atom and Cl to the Ge atom, and its other values are for a path on which SiH₂Cl goes to the Ge atom and Cl to the B atom. The program warned of one of its states in HSE06-D3(BJ).", "r²SCAN+rVV10": -1.46, "HSE06-D3(BJ)": -1.59, "rev-vdW-DF2": -1.5, "RPBE": -0.72}, {"member": "at the two atoms of one dimer (bare Ge and bare Ga)", "note": "The program warned of one of its states in HSE06-D3(BJ).", "r²SCAN+rVV10": -1.19, "HSE06-D3(BJ)": -1.27, "rev-vdW-DF2": -1.16, "RPBE": -0.58}, {"member": "at the two atoms of one dimer (bare Ge and bare Ge)", "r²SCAN+rVV10": -1.6, "HSE06-D3(BJ)": -1.78, "rev-vdW-DF2": -1.28, "RPBE": -0.76, "ωB97M-V on a cluster": -1.69}, {"member": "at the two atoms of one dimer (bare Ge and bare P)", "r²SCAN+rVV10": -0.33, "HSE06-D3(BJ)": -0.5, "rev-vdW-DF2": -0.38, "RPBE": 0.52, "ωB97M-V on a cluster": -0.31}, {"member": "at the two atoms of one dimer (bare Ge and bare Si)", "note": "Its own record lists a doubt.", "r²SCAN+rVV10": -2.13, "HSE06-D3(BJ)": -2.31, "rev-vdW-DF2": -1.81, "RPBE": -1.2}, {"member": "at the two atoms of one dimer (bare Ge and bare Sn)", "note": "Its own record lists a doubt. In RPBE another of its products lies lower.", "r²SCAN+rVV10": -1.49, "HSE06-D3(BJ)": -1.66, "rev-vdW-DF2": -1.12, "RPBE": -0.54}], "agreement": {"margin": 0.03, "all methods but RPBE and ωB97M-V on a cluster": {"on_each_member's_sign": {"agree": 6, "disagree": 0}, "on_each_pair's_order": {"agree": 12, "disagree": 3}}, "all methods": {"on_each_member's_sign": {"agree": 5, "disagree": 1}, "on_each_pair's_order": {"agree": 12, "disagree": 3}}, "HSE06-D3(BJ) against r²SCAN+rVV10": {"on_each_member's_sign": {"agree": 6, "disagree": 0}, "on_each_pair's_order": {"agree": 14, "disagree": 0, "too_close_to_tell": 1}, "mean_difference": -0.152, "mean_absolute_difference_as_percent_of_the_mean_size": 11.1, "mean_absolute_difference_in_changes_between_members_as_percent_of_their_mean_size": 6.3}, "rev-vdW-DF2 against r²SCAN+rVV10": {"on_each_member's_sign": {"agree": 6, "disagree": 0}, "on_each_pair's_order": {"agree": 12, "disagree": 2, "too_close_to_tell": 1}, "mean_difference": 0.158, "mean_absolute_difference_as_percent_of_the_mean_size": 13.8, "mean_absolute_difference_in_changes_between_members_as_percent_of_their_mean_size": 33.8}, "RPBE against r²SCAN+rVV10": {"on_each_member's_sign": {"agree": 5, "disagree": 1}, "on_each_pair's_order": {"agree": 13, "disagree": 1, "too_close_to_tell": 1}, "mean_difference": 0.82, "mean_absolute_difference_as_percent_of_the_mean_size": 60.0, "mean_absolute_difference_in_changes_between_members_as_percent_of_their_mean_size": 22.2}, "ωB97M-V on a cluster against r²SCAN+rVV10": {"on_each_member's_sign": {"agree": 2, "disagree": 0}, "on_each_pair's_order": {"agree": 1, "disagree": 0}, "mean_difference": -0.035, "mean_absolute_difference_as_percent_of_the_mean_size": 5.7, "mean_absolute_difference_in_changes_between_members_as_percent_of_their_mean_size": 8.7}}}]}